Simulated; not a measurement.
{"formula": "Ba3CaZn4", "space_group": "P4/mmm", "property": "Bader charges", "method": {"name": "r²SCAN, with Bader's analysis of the density", "program": "our DFT code", "known_error": "In our tests on over 100 crystals, our DFT code's and VASP's mean charges of an element differed by 0.01 e in the median, and by about 0.3 e at most, in perchlorates, where our DFT code's match a calculation with all the electrons."}, "notes": ["Sites are numbered by element in the order of the structure's list, and are given only where an element's atoms differ by 0.05 e or more.", "A Bader charge is not an oxidation state: in a salt it's usually smaller, and in an alloy it also counts how the atoms share the space.", "Our own script averages the atoms' charges, and gives any maximum of the density on a bond between two like atoms of a non-metal or metalloid to those atoms.", "Electrons between the atoms, as in an electride, count as an atom's unless the density has a maximum there."], "values": {"mean_charges_e": {"Ba": 1.03, "Ca": 1.29, "Zn": -1.1}, "charges_of_unlike_sites_e": {"Zn1": -1.04, "Zn2": -1.15}, "mean_basin_volumes_Å3": {"Ba": 31.1, "Ca": 16.1, "Zn": 35.3}}, "structure": {"cell": {"a": 3.985, "c": 15.78}, "sites": [["Ba", "1a", 0, 0, 0], ["Ba", "2g", 0, 0, 0.2628], ["Ca", "1b", 0, 0, 0.5], ["Zn", "2h", 0.5, 0.5, 0.1295], ["Zn", "2h", 0.5, 0.5, 0.4071]], "relaxed_in": "r²SCAN", "starting_structure": "a calculated one from the Alexandria database"}, "ground_state": {"method": "r²SCAN", "program": "our DFT code", "energy_above_hull_meV_per_atom": 58, "magnetic_order": "none"}, "run_times": {"this_property": ["Our DFT code, r²SCAN single point with Bader charges (8 atoms, 392 k-points): 18 s on 4 vCPUs (AMD EPYC)."]}}